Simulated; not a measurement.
{"formula": "CoMnTeO6", "space_group": "P4_2nm", "property": "magnetic ground state among collinear orders", "method": {"name": "r²SCAN+U (U = 2.3 eV on Co and 1.7 eV on Mn)", "program": "dft", "known_error": "On oxides and halides with a U in our tests, it told rightly whether a magnet has a net moment or is an antiferromagnet in 158 of 184, missed measured ordered moments by 0.3 μB on average, and gave an order to 10 of 11 that really have none. Its competing phases and elements may have used one too. Put on one zero, their energies agreed within 0.13 meV per atom in nine of ten, but about one magnetic run in fifty ended in another state."}, "notes": ["The moments are spins alone, and a site's is that within a sphere whose radius is about 0.4 of its atom's shortest bond.", "The values with spin–orbit coupling rest on a further run, with no atom moved and the spins started along c. All the others leave it out.", "In our tests on oxides, the gap in r²SCAN with a U missed measured ones by 0.5 eV on average, and was about as often too wide as too narrow."], "caution": "Some of these results are doubtful; see the notes after them.", "values": {"magnetic_order": "ferromagnetic", "kind_of_order_is_decided_in_this_method": true, "net_moment_μB_per_formula_unit": 6.0, "magnetisation_T": 0.75, "site_moments_μB": {"Co": 2.53, "Mn": 2.81}, "with_spin_orbit": {"sizes_of_spin_moments_μB": {"Co": 2.52, "Mn": 2.81}, "net_spin_moment_μB_per_formula_unit": 6.0}, "without_it_on_the_same_k_points": {"sizes_of_spin_moments_μB": {"Co": 2.53, "Mn": 2.81}, "net_spin_moment_μB_per_formula_unit": 6.0}, "list_of_orders": [{"order": "parallel spins", "energy_meV_per_magnetic_atom": 0}, {"order": "spins opposed in none of the Co–Mn pairs at 2.99 Å, 1/4 at 3.57 Å and none at 6.05 Å", "energy_meV_per_magnetic_atom": 9.2}, {"order": "spins opposed in none of the Co–Mn pairs at 2.99 Å, half at 3.57 Å and none at 6.05 Å", "energy_meV_per_magnetic_atom": 14.5}, {"order": "spins opposed in none of the Co–Mn pairs at 2.99 Å, half at 3.57 Å and all at 6.05 Å", "energy_meV_per_magnetic_atom": 17.4}, {"order": "spins opposed in all of the Co–Mn pairs at 2.99 Å, none at 3.57 Å and all at 6.05 Å", "energy_meV_per_magnetic_atom": 19.4}, {"order": "Co opposed to Mn (spins opposed in all of the Co–Mn pairs at 2.99 Å, all at 3.57 Å and all at 6.05 Å)", "energy_meV_per_magnetic_atom": 38}]}, "structure": {"cell": {"a": 4.555, "c": 9.032}, "sites": [["Co", "2a", 0, 0, 0], ["Mn", "2a", 0, 0, 0.3306], ["Te", "2a", 0, 0, 0.6674], ["O", "4c", 0.2012, 0.2012, 0.8258], ["O", "4c", 0.1997, 0.1997, 0.1737], ["O", "4c", 0.1871, 0.1871, 0.4979]], "relaxed_in": "r²SCAN+U (U = 2.3 eV on Co and 1.7 eV on Mn)", "starting_structure": "a calculated one from the Alexandria database"}, "ground_state": {"method": "r²SCAN+U", "program": "dft", "energy_above_hull_meV_per_atom": 0}, "notes_on_the_results": {"notes": ["By their coarse meshes of k-points, the list's energies can be several meV off.", "This is the lowest state found from 14 collinear starts. The list's distances and energies, per Co or Mn atom, are from rougher runs with fewer k-points, on the structure relaxed from parallel spins. With the two compared states relaxed and with the full k-points, the best other state of short period lies 15.7 meV per Co or Mn atom higher. An order that turns over less often, as with two layers up and two down, lies closer to parallel spins, at +8.3 meV per Co or Mn atom with the full k-points, but isn't counted as the best other state. At least one more order whose period is longer than the shortest in its direction lies closer too, and isn't counted either. The gap depends on the magnetic order: on the k-points of the final runs in r²SCAN+U, an order with opposed spins at +15.7 meV per Co or Mn atom has a gap about 0.5 eV wider than the given order's. The list leaves out further states, from +20 up.", "The electrons with a U may settle in several states, and this is the lowest that a search found in this cell."]}}